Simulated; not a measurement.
{"formula": "Mn2GeTe2F2", "space_group": "P-4m2", "property": "magnetic ground state among collinear orders", "method": {"name": "r²SCAN", "program": "dft", "known_error": "On insulators without a U in our tests, it told rightly whether a magnet has a net moment or is an antiferromagnet in 124 of 135, missed measured ordered moments by 0.4 μB on average, and gave an order to 9 of 22 that really have none. Its competing phases and elements may have used any of our builds. Put on one zero, their energies agreed within 0.13 meV per atom in nine of ten, but about one magnetic run in fifty ended in another state."}, "notes": ["The moments are spins alone, and a site's is that within a sphere whose radius is about 0.4 of its atom's shortest bond.", "A label such as F1 counts that element's sites, in the structure's order.", "The values with spin–orbit coupling rest on a further run, with no atom moved and the spins started along c. All the others leave it out.", "With spin–orbit coupling a gap in r²SCAN is usually too narrow, so it needn't be nearer the real one than the gap without."], "caution": "Some of these results are doubtful; see the notes after them.", "values": {"magnetic_order": "antiferromagnetic", "kind_of_order_is_decided_in_this_method": true, "net_moment_μB_per_formula_unit": 0.0, "site_moments_μB": {"Mn": [4.26, -4.26], "F1": [0.08, -0.08, 0.0]}, "with_spin_orbit": {"sizes_of_spin_moments_μB": {"Mn": 4.26}}, "without_it_on_the_same_k_points": {"sizes_of_spin_moments_μB": {"Mn": 4.26}}, "list_of_orders": [{"order": "the ground state's order (spins opposed in half of the Mn–Mn pairs at 3.66 Å, half at 3.83 Å and half at 7.74 Å)", "energy_meV_per_magnetic_atom": -24}, {"order": "spins opposed in all of the Mn–Mn pairs at 3.66 Å, none at 3.83 Å and all at 7.74 Å", "energy_meV_per_magnetic_atom": -10.2}, {"order": "spins opposed in half of the Mn–Mn pairs at 3.66 Å, all at 3.83 Å and half at 7.74 Å", "energy_meV_per_magnetic_atom": -9.7}, {"order": "spins opposed in all of the Mn–Mn pairs at 3.66 Å, none at 3.83 Å and none at 7.74 Å", "energy_meV_per_magnetic_atom": -5.3}, {"order": "parallel spins", "energy_meV_per_magnetic_atom": 0}]}, "structure": {"cell": {"a": 3.82, "c": 9.707}, "sites": [["Mn", "2g", 0, 0.5, 0.3731], ["Ge", "1a", 0, 0, 0], ["Te", "2g", 0, 0.5, 0.7846], ["F", "1c", 0.5, 0.5, 0.5], ["F", "1d", 0, 0, 0.5]], "relaxed_in": "r²SCAN", "starting_structure": "a calculated one from the Open Quantum Materials Database"}, "ground_state": {"method": "r²SCAN", "program": "dft", "energy_above_hull_meV_per_atom": 260}, "notes_on_the_results": {"notes": ["By their coarse meshes of k-points, the list's energies can be several meV off.", "Spins are opposed in half of the Mn–Mn pairs at 3.66 Å and in half at 3.82 Å.", "This is the lowest state found from seven collinear starts. The list's distances and energies, per Mn, are from rougher runs with fewer k-points, on the structure relaxed from parallel spins. With the two compared states relaxed and with the full k-points, this state lies 25 meV per Mn below parallel spins. The list leaves out further states, from −3.2 up. In the list, the states at −10.2, −5.3 and 0 are metals.", "The ground state's band edges weren't searched for again with spin–orbit coupling, so its gap with that may be too wide.", "Without a U, the gap in r²SCAN of a compound with moments on an open d shell can be several times too narrow."]}}